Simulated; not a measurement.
{"formula": "HoB6", "space_group": "Pm-3m", "property": "orbital make-up of the electronic states", "method": {"name": "r²SCAN, with Löwdin's projections of the states", "program": "our DFT code", "known_error": "In our tests on 61 crystals, our DFT code and VASP agreed within 0.05 eV on a centre and 1 point on a share nine times in ten, but another choice of orbitals often changes a share by 10 to 60% of itself, and typically moves a centre by 0.1 eV, or by 0.3 for an early metal's d and 0.7 for a metal's p."}, "notes": ["Our DFT code projects the states on free atoms' orbitals, made orthogonal by Löwdin's method, and our own script averages over energy, so counts and shares are approximate.", "A shell's centre is the mean energy of the middle 80% of its filled states, over all its element's atoms, and its marks are the means around their 10% and 90% points. Its count includes its share of the bonds, so a formally empty shell has one too.", "Energies are from the Fermi level, and states are counted down to −17 eV. A shell may have gaps between its marks, so its centre is a mean and needn't be a level. Weight in a distant band can pull a mark far out, and the centre too.", "Densities of states are of both spins, and are converged to about 5%, except beside narrow peaks and in dips. Those at the Fermi level are averaged over about 0.1 eV, so beside a steep edge they take in its tail.", "The rest of the states lies in shells that aren't named, such as most elements' outer s, or in no orbital, as between the atoms. Most metals' empty p shells aren't projected on, so their neighbours' counts and shares take in part of that weight.", "The d shell of Ho is wide enough to take in part of the neighbours' states, so its weight in the filled states and at the Fermi level can be too high.", "The remaining notes are on the crystal's structure and ground state.", "Ho is calculated as trivalent, with its 4f electrons held in the core, so their moment and levels are left out. Its PAW file is pslibrary's, regenerated with an added f projector that was set by agreement with VASP."], "values": {"filled_shells": {"Ho 5d": {"electrons_per_atom": 1.6, "centre_eV": -4.8, "lower_mark_eV": -10.5, "upper_mark_eV": -0.5}, "B 2p": {"electrons_per_atom": 2.5, "centre_eV": -6.34, "lower_mark_eV": -12.4, "upper_mark_eV": -3.0}}, "states_at_the_fermi_level_per_eV_per_atom": 0.11, "mean_states_per_eV_per_atom_in_ranges_from_the_fermi_level": {"−1.5 to 0 eV": 0.076, "−0.3 to 0 eV": 0.11, "0 to 0.3 eV": 0.1, "0 to 1.5 eV": 0.18}, "shares_at_the_fermi_level_percent": {"Ho 5d": 48, "B 2p": 47, "the rest": 6}, "states_at_the_fermi_level_per_eV_per_atom_of_its_element": {"Ho 5d": 0.37, "B 2p": 0.059}}, "structure": {"cell": {"a": 4.077}, "sites": [["Ho", "1a", 0, 0, 0], ["B", "6f", 0.1986, 0.5, 0.5]], "relaxed_in": "r²SCAN", "starting_structure": "a calculated one from the Materials Project"}, "ground_state": {"method": "r²SCAN", "program": "our DFT code", "energy_above_hull_meV_per_atom": 40, "magnetic_order_without_4f_moments": "none"}, "notes_on_the_results": {"notes": ["Within 1.5 eV of the Fermi level the density of states, per eV and atom and averaged over about 0.1 eV, is highest (0.37) at +1.40 eV. Within 1.5 eV of the Fermi level it is lowest (0.046) at the lower end of that range."]}, "run_times": {"this_property": ["Our DFT code, r²SCAN single point with density of states (7 atoms, 9×9×9 k-mesh, 16×16×16 k-mesh for the density of states): 9 s on 4 vCPUs (AMD EPYC)."]}}